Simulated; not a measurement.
{"formula": "Na3H5Se4O16", "space_group": "P-1", "property": "effective masses", "method": {"name": "r²SCAN without spin–orbit coupling or phonons, as the bare bands' conductivity masses, averaged over each edge's carriers at 300 K", "program": "The DFT code and BoltzTraP2 26.3.1", "known_error": "We have no test on bands as narrow as its holes', whose masses depend strongly on the functional, and whose real carriers often hop as small polarons, while in our tests the electrons' masses of 12 semiconductors were 8% off HSE06's."}, "notes": ["A carrier's mass is the harmonic mean over directions.", "The distance to the next band is the least at one k-point, among the states within 0.1 eV of the edge.", "A density-of-states mass gives the effective density of states at 300 K, and can lie under the conductivity mass where a band isn't parabolic.", "The remaining notes are on the crystal's structure and ground state.", "The gap in r²SCAN is typically 20 to 30% too narrow, by our tests."], "values": {"electron_mass_mₑ": 0.65, "electron_masses_by_direction_mₑ": {"at 25° from [111]": 0.6, "at 14° from a": 0.67, "at 7° from [01−1]": 0.7}, "electron_density_of_states_mass_mₑ": 0.64, "effective_density_of_conduction_states_at_300_K_per_cm3": 1.3e+19, "conduction_bottom_at": "Γ", "distance_to_the_next_conduction_band_eV": 1.14, "hole_mass_mₑ": 26, "hole_masses_by_direction_mₑ": {"at 18° from b": 18, "at 3° from a": 27, "at 8° from the normal to the ab plane": 45}, "hole_density_of_states_mass_mₑ": 21, "effective_density_of_valence_states_at_300_K_per_cm3": 2.4e+21, "valence_top_at": "Γ", "distance_to_the_next_valence_band_eV": 0.0}, "structure": {"cell": {"a": 5.839, "b": 7.257, "c": 8.929, "alpha": 105.02, "beta": 91.78, "gamma": 105.64}, "sites": [["Na", "1a", 0, 0, 0], ["Na", "2i", 0.1947, 0.3717, 0.4194], ["H", "1d", 0.5, 0, 0], ["H", "2i", 0.1469, 0.3878, 0.884], ["H", "2i", 0.4075, 0.1245, 0.6387], ["Se", "2i", 0.2073, 0.8581, 0.3418], ["Se", "2i", 0.3318, 0.6735, 0.8251], ["O", "2i", 0.0298, 0.8309, 0.188], ["O", "2i", 0.108, 0.7593, 0.8018], ["O", "2i", 0.1187, 0.6772, 0.4208], ["O", "2i", 0.2583, 0.0791, 0.4644], ["O", "2i", 0.2614, 0.5206, 0.9439], ["O", "2i", 0.4231, 0.5595, 0.6686], ["O", "2i", 0.4388, 0.1431, 0.0674], ["O", "2i", 0.4745, 0.8473, 0.2687]], "relaxed_in": "r²SCAN", "starting_structure": "a measured one from the Crystallography Open Database"}, "ground_state": {"method": "r²SCAN", "program": "dft", "energy_above_hull_meV_per_atom": 1, "magnetic_order": "none"}, "run_times": {"this_property": ["r²SCAN single point with band energies, 6 runs (28 atoms, 36 k-points): from 8 s (bands at 1 k-point) to 25 s (bands at 320 k-points) on 16 vCPUs (AMD EPYC), summing to 2.0 min.", "BoltzTraP2, band interpolation and Boltzmann transport (28 atoms, 10 bands, 595 irreducible k-points): 12 s on 4 vCPUs (AMD EPYC).", "Together these used 33 vCPU-minutes."]}}